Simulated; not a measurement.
{"formula": "Tl2TeI8", "space_group": "C2/m", "property": "relaxed structure and formation energy", "method": {"name": "r²SCAN+rVV10", "program": "our DFT code"}, "notes": ["The values with spin–orbit coupling rest on a further run, with no atom moved. All the others leave it out. In our tests on six compounds, our DFT code and VASP differed by 0.01 eV per atom on average in the coupling's effect on the formation energy.", "The hull is built from a list of measured and predicted phases of these elements, in the same method. Most of those were relaxed by a learned potential and then loosely by DFT, which in a few left the potential's cell as it was.", "Without spin–orbit coupling, which lowers free atoms of Tl, Pb, Bi and Po, the cohesive energy is too high.", "A label such as I1 counts that element's sites, in the structure's order.", "The formation energy is relative to hcp Tl, trigonal Te and solid I₂.", "Our list of phases has no other structure of this formula, so none was compared.", "Without spin–orbit coupling, the gap in r²SCAN+rVV10 of a halide of Tl or Pb is typically about 10% too narrow.", "With spin–orbit coupling a gap in r²SCAN+rVV10 is usually too narrow, so it needn't be nearer the real one than the gap without."], "structure": {"cell": {"a": 12.602, "b": 10.356, "c": 7.309, "beta": 95.25}, "sites": [["Tl", "4i", 0.3233, 0, 1.0062], ["Te", "2a", 0, 0, 0], ["I", "4i", 0.1666, 0, 0.3162], ["I", "4i", 0.4379, 0, 0.6534], ["I", "8j", 0.1219, 0.1937, 0.8082]], "relaxed_in": "r²SCAN+rVV10", "before_relaxation": {"source": "a calculated one from the Alexandria database", "space_group": "C2/m", "cell": {"a": 13.152, "b": 10.61, "c": 7.87, "beta": 91.91}, "sites": [["Tl", "4i", 0.31, 0, 0.978], ["Te", "2a", 0, 0, 0], ["I", "4i", 0.1561, 0, 0.286], ["I", "4i", 0.4418, 0, 0.647], ["I", "8j", 0.1217, 0.1932, 0.8224]]}}, "values": {"formation_energy_eV_per_atom": -0.264, "energy_above_hull_meV_per_atom": 84, "cohesive_energy_eV_per_atom": 1.98, "band_gap_eV": 0.95, "gap_is_direct": false, "least_direct_gap_eV": 1.04, "density_g_per_cm3": 5.43, "volume_Å3_per_atom": 43.17, "magnetic_order": "none", "formation_energy_with_spin_orbit_eV_per_atom": -0.236, "band_gap_with_spin_orbit_eV": 0.84, "least_direct_gap_with_spin_orbit_eV": 0.93, "dimensions_of_bonding": 3, "is_polar": false, "nearest_neighbours_Å": {"I–I": 2.85, "Te–I": 2.96, "Tl–I": 3.07}, "neighbours": {"Tl": "7 I at 3.07 to 3.73 Å [distorted TlI₇ pentagonal bipyramid]", "Te": "6 I (4 at 2.96 and 2 at 2.98 Å) [TeI₆ octahedron, angles 85 to 95°]", "I1": "1 Te at 2.98 Å and 1 Tl at 3.14 Å (Te–I–Tl 83°)", "I2": "1 I at 2.85 Å and 2 Tl at 3.07 and 3.73 Å", "I3": "1 Te at 2.96 Å and 2 Tl at 3.45 and 3.49 Å"}, "shortest_distances_of_other_pairs_Å": {"Tl–Te": 4.07}, "lowest_mixture_of_other_formulas": [{"formula": "Tl2TeI6", "space_group": "P2_1/c", "share_of_atoms": 0.818, "formation_energy_eV_per_atom": -0.426, "structure_is_from": "the Materials Project"}, {"formula": "I2", "share_of_atoms": 0.182}], "energy_above_that_mixture_meV_per_atom": 84}, "notes_on_the_results": {"notes": ["DFT reaches this structure both by itself and after a learned potential has taken the relaxation's first steps. No distortion of lower symmetry was looked for, except any that an order of spins or orbitals brings, so the crystal may be unstable against one.", "Through its 7 I, Tl shares a face with 1 Te, edges with 3 Tl, and corners with 2 Te. Through its 6 I, Te shares faces with 2 Tl, and corners with 4 Tl.", "No moments survive from a start with parallel spins.", "The band gap is indirect, from the zone-boundary point k = (0.5, 0.5, 0) to a point near k = (0.03, 0, 0.27). The least direct gap lies at a point near k = (0.32, 0, −0.1). Here k is in the reciprocal axes of the conventional cell."], "on_the_method": {"known_error": "On compounds with a large volume per atom in our tests, it missed measured formation enthalpies by 0.06 eV per atom and volumes by 1.7% on average. Its competing phases and elements may have used any of our builds. Put on one zero, their energies agreed within 0.13 meV per atom in nine of ten, but about one magnetic run in fifty ended in another state."}}, "run_times": {"relaxation_and_ground_state": ["The learned potential PET-MAD, first guess at the structure, which DFT may not use (11 atoms): 13 s on 4 vCPUs (Intel Xeon).", "Our DFT code, r²SCAN+rVV10 single point, 3 runs (11 atoms, 24 k-points): from 18 s to 42 s (spin-polarised) on 4 vCPUs (Intel Xeon), summing to 1.7 min.", "Our DFT code, r²SCAN+rVV10 relaxation, 9 runs (11 atoms): from 14 s (18 k-points, 10 steps) to 39 s (48 k-points, 6 steps) on 16 vCPUs, summing to 2.9 min.", "Our DFT code, r²SCAN+rVV10 single point with band energies, 3 runs (11 atoms, 48 k-points): from 15 s (bands at 30 k-points) to 29 s (bands at 103 k-points) on 16 vCPUs (Intel Xeon), summing to 62 s.", "Our DFT code, r²SCAN+rVV10+SOC single point with band energies, 2 runs (11 atoms, 24 k-points): 29 s (with a search for the band edges over many further k-points) and 38 s (bands at 13 k-points) on 16 vCPUs (Intel Xeon).", "Together these used 89 vCPU-minutes."]}}